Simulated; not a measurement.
{"formula": "La2Ni2Sn", "space_group": "C2/c", "property": "electric field gradients and quadrupole couplings", "method": {"name": "r²SCAN", "program": "our DFT code", "known_error": "In our tests on 74 crystals, 83 quadrupole couplings of various elements lay typically 10% from the measured ones, and within 25% four times in five, though small ones can be far off."}, "notes": ["The gradients are for atoms at rest. Vzz is the tensor's principal value of largest size. A coupling is the size of eQVzz/h, for the isotope's tabulated quadrupole moment Q (Stone, IAEA, INDC(NDS)-0833, 2021).", "Spin–orbit coupling is left out, which can move the gradients at and beside Sn. In our tests it moved some heavy elements' by next to nothing, and Bi's in Bi₂Se₃ by over half.", "The gradient at Ni is less sure than the known error says. In our repeats of gradients over 0.3 × 10²¹ V/m² that passed our other checks, our DFT code's and VASP's sizes differed by over a quarter at 17 of 48 sites of Ni and 12 of 44 of Ir, against 4% of all others."], "caution": "Some of these results are doubtful; see the notes after them.", "values": {"sites": {"La": {"Vzz_1e21_V_per_m2": 9.3, "asymmetry": 0.62, "Vzz_axis": "at 55° to its shortest bond (to Ni)", "isotope": "139La", "quadrupole_coupling_size_MHz": 46.3, "highest_NQR_line_MHz": 9.53}, "Ni": {"Vzz_1e21_V_per_m2": 7.52, "asymmetry": 0.45, "isotope": "61Ni", "quadrupole_coupling_size_MHz": 29.4, "highest_NQR_line_MHz": 15.2}, "Sn": {"Vzz_1e21_V_per_m2": 5.34, "asymmetry": 0.34}}}, "structure": {"cell": {"a": 9.983, "b": 5.653, "c": 8.193, "beta": 105.83}, "sites": [["La", "8f", 0.148, 0.159, 0.1514], ["Ni", "8f", 0.1435, 0.3576, 0.4994], ["Sn", "4e", 0, 0.6561, 0.25]], "relaxed_in": "r²SCAN", "starting_structure": "a guess, made by putting other elements into a known structure and scaling its cell"}, "ground_state": {"method": "r²SCAN", "program": "our DFT code", "energy_above_hull_meV_per_atom": 52, "magnetic_order": "none"}, "notes_on_the_results": {"notes": ["At Ni and Sn, a coarser mesh of k-points may change the gradient by up to a quarter, or by 0.04 × 10²¹ V/m² where it is small.", "The remaining notes are on the crystal's structure and ground state.", "Another structure of this formula, one built by analogy with a form of Pr₂Ni₂Sn, in space group Immm, lies 6 meV per atom below the crystal."]}, "run_times": {"this_property": ["Our DFT code, r²SCAN single point with electric field gradients, 2 runs (10 atoms): 18 s (847 k-points) and 52 s (1,920 k-points) on 16 vCPUs."]}}